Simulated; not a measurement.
{"formula": "SrBi2Al2O7", "space_group": "R32", "property": "band gap", "method": {"name": "HSE06, without phonons or spin–orbit coupling, but for the values that name the coupling", "program": "dft", "known_error": "In our tests on crystals other than halides to which it gave 4 to 6 eV, HSE06 missed 14 measured band gaps by 0.4 eV on average, nearly always too narrow, and 28 edges of absorption by as much, either way."}, "notes": ["HSE06's band edges were sought on its k-mesh, at points where the ground state's bands lie at or near their edges, and where its own levels pointed to a narrower gap. So a place that symmetry doesn't fix is usually taken from those bands, and is only rough.", "The change that spin–orbit coupling makes to the gap is from HSE06 made self-consistent with it.", "Coordinates of k are in the reciprocal axes of the conventional cell."], "values": {"band_gap_eV": 4.59, "gap_type": "indirect", "valence_top_at": "Γ", "conduction_bottom_at": "near k = (0.33, 0.34, 0.1)", "least_direct_gap_eV": 4.68, "least_direct_gap_at": "near k = (0.33, 0.33, 0)", "band_gap_with_spin_orbit_eV": 4.47, "least_direct_gap_with_spin_orbit_eV": 4.55}, "structure": {"cell": {"a": 5.433, "c": 23.368}, "sites": [["Sr", "3a", 0, 0, 0], ["Bi", "6c", 0, 0, 0.2178], ["Al", "6c", 0, 0, 0.4254], ["O", "3b", 0, 0, 0.5], ["O", "18f", 0.0094, 0.3777, 0.0681]], "relaxed_in": "r²SCAN", "starting_structure": "a calculated one from the Open Quantum Materials Database"}, "ground_state": {"method": "r²SCAN", "program": "dft", "energy_above_hull_meV_per_atom": 63, "band_gap_eV": 3.87, "band_gap_with_spin_orbit_eV": 3.72, "magnetic_order": "none"}, "run_times": {"this_property": ["HSE06 single point with band energies, 2 runs (12 atoms, bands at 4 k-points): 17 s (25 k-points) and 22 s (36 k-points) on 16 vCPUs (AMD EPYC).", "HSE06+SOC single point with band energies (12 atoms, 25 k-points, bands at 4 k-points): 1.7 min on 16 vCPUs (AMD EPYC).", "Together these used 37 vCPU-minutes."]}}